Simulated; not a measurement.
{"formula": "BaMn2As2", "space_group": "I4/mmm", "property": "relaxed structure and ground state", "method": {"name": "SCAN", "program": "VASP 6.6.1", "in_general": "The crystal is relaxed with density functional theory in VASP, a plane-wave PAW code, using SCAN, a meta-GGA functional, with spin. DFT starts from a learned potential's guess (PET-MAD or PET-OMat) where that lies near the starting structure, and from the starting structure too where the guess goes far. A few collinear magnetic orders are tried wherever a moment survives, and the relaxation keeps the starting symmetry unless such an order lowers it. All this is at 0 K, for perfectly ordered crystals, without zero-point energy, spin–orbit coupling, a Hubbard U or long-range dispersion forces. VASP gives the energies, forces and stresses, and our own optimiser moves the atoms and the cell, with the stress corrected for the finite cutoff."}, "values": {"volume_Å3_per_atom": 22.97, "density_g_per_cm3": 5.74, "formation_energy_eV_per_atom": -0.932, "band_gap_eV": 0.49, "least_direct_gap_eV": 0.62, "magnetic_order": "antiferromagnetic", "net_spin_moment_μB_per_formula_unit": 0.0, "largest_atomic_spin_moment_μB": 3.87}, "structure": {"cell": {"a": 4.137, "c": 13.424}, "sites": [["Ba", "2a", 0, 0, 0], ["Mn", "4d", 0, 0.5, 0.25], ["As", "4e", 0, 0, 0.3586]], "relaxed_in": "SCAN", "starting_structure": "a calculated one from the Materials Project", "before_relaxation": {"space_group": "I4/mmm", "cell": {"a": 4.264, "c": 13.381}, "sites": [["Ba", "2a", 0, 0, 0], ["Mn", "4d", 0, 0.5, 0.25], ["As", "4e", 0, 0, 0.3619]]}}, "notes_on_the_results": {"notes": ["Relaxed BaMn₂As₂: space group I4/mmm, 5 atoms in the primitive cell, 22.97 Å³ per atom, 5.74 g/cm³", "Neighbours: Ba has 8 As at 3.49 Å [BaAs₈ cube]. Mn has 4 As at 2.53 Å and 4 Mn at 2.93 Å [MnAs₄ tetrahedron]. As has 4 Mn at 2.53 Å and 4 Ba at 3.49 Å. The shortest Ba–Mn distance is 3.94 Å.", "DFT ends in this structure both from the starting structure and from a learned potential's guess.", "Formation energy: −0.932 eV per atom, from bcc Ba (space group Im-3m), antiferromagnetic δ-Mn (space group Im-3m, not its usual form) and grey As (space group R-3m).", "Magnetism: antiferromagnetic, with no net moment. Spins are opposed in all of the Mn–Mn pairs at 2.93 Å and in none at 4.14 Å. The spins form alternating (101) layers, 2.0 Å apart. The moments within atomic spheres, whose radii are about 0.4 of each atom's shortest bond and so grow with it, are Mn ±3.87 μB.", "This is the lowest state found from seven collinear starts. On the structure relaxed from parallel spins, rougher runs with fewer k-points give the states these energies in meV per Mn, by the share of Mn–Mn pairs that are opposed: this order (all at 2.99 Å and all at 6.54 Å), −434; all at 2.99 Å and none at 6.54 Å, −412; half at 2.99 Å and all at 6.54 Å, −320; half at 2.99 Å and none at 6.54 Å, −308; parallel, 0. With each relaxed and with the full k-points, this state lies 462 meV per Mn below parallel spins. The list leaves out further states, from −271 up. In the list, the states at −308 and 0 are metals.", "Band gap (SCAN): 0.49 eV, indirect, from a point near k = (0.05, 0.04, 0) to a point near k = (0, 0, 0.64). The least direct gap is 0.62 eV, at a point near k = (0, 0, 0.64). Here k is in the reciprocal axes of the conventional cell."]}, "run_times": {"this_calculation": ["VASP, SCAN single point, 9 runs (spin-polarised): from 2.1 min (5 atoms, 36 k-points, light settings) to 18 min (10 atoms, 128 k-points, light settings) on 4 vCPUs (AMD EPYC), summing to 65 min.", "VASP, SCAN single point, 4 runs (spin-polarised): from 5.5 min (5 atoms, 400 k-points) to 7.6 min (10 atoms, 144 k-points, light settings) on 16 vCPUs, summing to 26 min.", "The learned potential PET-OMat, finite-difference Hessian to precondition DFT's relaxation, 5 runs: from 10 s (5 atoms) to 14 s (10 atoms) on 4 vCPUs (AMD EPYC), summing to 57 s.", "VASP, SCAN relaxation, 5 runs (spin-polarised): from 8.1 min (5 atoms, 75 k-points, 4 steps) to 42 min (5 atoms, 243 k-points, 10 steps) on 16 vCPUs, summing to 1.7 h.", "VASP, SCAN single point with band energies (5 atoms, 200 k-points, bands at 152 k-points, spin-polarised): 12 min on 16 vCPUs (AMD EPYC).", "Together these used 42 vCPU-hours."]}}